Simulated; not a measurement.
{"formula": "Ba2CePoO6", "space_group": "R-3", "property": "electric field gradients and quadrupole couplings", "method": {"name": "r²SCAN", "program": "dft", "known_error": "In our tests on 74 crystals, 83 quadrupole couplings of various elements lay typically 10% from the measured ones, and within 25% four times in five, though small ones can be far off."}, "notes": ["The gradients are for atoms at rest. Vzz is the tensor's principal value of largest size. A coupling is the size of eQVzz/h, for the isotope's tabulated quadrupole moment Q (Stone, IAEA, INDC(NDS)-0833, 2021).", "Spin–orbit coupling is left out, which can move the gradients at and beside Ce and Po. In our tests it moved some heavy elements' by next to nothing, and Bi's in Bi₂Se₃ by over half.", "We haven't compared a gradient at Po with measurement, so the known error doesn't cover it.", "The remaining notes are on the crystal's structure and ground state.", "Nearly all the compounds of Po from which the hull is built are copies of like elements' compounds, so a missing competing phase is likelier than usual."], "caution": "The crystal's structure or ground state is in some doubt; see the notes after the results.", "values": {"sites": {"Ba": {"Vzz_1e21_V_per_m2": 7.89, "asymmetry": 0.0, "isotope": "137Ba", "quadrupole_coupling_size_MHz": 45.0, "highest_NQR_line_MHz": 22.5}, "Ce": {"Vzz_1e21_V_per_m2": 5.77, "asymmetry": 0.0}, "Po": {"Vzz_1e21_V_per_m2": -0.35, "asymmetry": 0.0}, "O": {"Vzz_1e21_V_per_m2": 3.69, "asymmetry": 0.38, "Vzz_axis": "towards a neighbouring Po", "isotope": "17O", "quadrupole_coupling_size_MHz": 2.29, "highest_NQR_line_MHz": 0.667}}}, "structure": {"cell": {"a": 6.256, "c": 15.105}, "sites": [["Ba", "6c", 0, 0, 0.251], ["Ce", "3a", 0, 0, 0], ["Po", "3b", 0, 0, 0.5], ["O", "18f", 0.0013, 0.4332, 0.2504]], "relaxed_in": "r²SCAN", "starting_structure": "a guess, made by putting other elements into another crystal's structure, with its cell estimated from like compounds, by learned potentials and a fit to DFT's volumes"}, "ground_state": {"method": "r²SCAN", "program": "dft", "energy_above_hull_meV_per_atom": 0, "magnetic_order": "none"}, "notes_on_the_results": {"notes": ["By Löwdin's projections, O's p orbital along the axis of Vzz holds 1.55 electrons, and the two across it 1.70 each on average. These counts move charge from anions to cations, so they compare only between sites with like neighbours, and to about 0.03 electron. In our tests an imbalance of under 0.2 electron followed the gradient poorly.", "The remaining notes are on the crystal's structure and ground state.", "Spin–orbit coupling narrows the gap in r²SCAN little, if at all. In our tests on such compounds of Pb, Bi or Po, that gap was typically 20 to 30% narrower than HSE06's, which may itself be too wide."]}, "run_times": {"this_property": ["r²SCAN single point with electric field gradients (10 atoms, 6×6×6 k-mesh): 13 s on 4 vCPUs (Intel Xeon).", "r²SCAN single point (10 atoms, 6×6×6 k-mesh): 21 s on 4 vCPUs (Intel Xeon).", "Together these used 2.3 vCPU-minutes."]}}